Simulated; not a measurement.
{"formula": "VOCl3", "space_group": "Pnma", "property": "spin–orbit splittings at the band edges", "method": {"name": "r²SCAN with spin–orbit coupling", "program": "dft", "known_error": "In our tests on 11 semiconductors with no atom heavier than tellurium, r²SCAN's split-off energies were typically 5% under the measured ones (in Carrier and Wei, arXiv:cond-mat/0403409), while its gaps are usually too narrow, and its spin splittings have had only one test against measurement (Sakano et al., arXiv:1205.3005)."}, "notes": ["The bands, and so the gap, were made self-consistent with spin–orbit coupling, with no atom moved.", "The crystal has an inversion, which with time reversal keeps every level twofold, so no band's spins are split.", "Coordinates of k are in the reciprocal axes of the conventional cell.", "The remaining notes are on the crystal's structure and ground state.", "In a crystal of molecules, the gap in r²SCAN+rVV10 was typically 35 to 45% narrower than by G₀W₀ in our tests."], "values": {"r²SCAN_gap_without_the_coupling_eV": 2.85, "r²SCAN_gap_with_the_coupling_eV": 2.84, "valence_top_at": "near k = (0.42, 0, 0)", "conduction_bottom_at": "near k = (0.46, 0, 0)", "valence_spin_splitting_meV": 0, "valence_spin_splitting_coefficient_α_eV_Å": 0, "conduction_spin_splitting_meV": 0, "conduction_spin_splitting_coefficient_α_eV_Å": 0}, "structure": {"cell": {"a": 4.828, "b": 9.109, "c": 11.241}, "sites": [["V", "4c", 0.1331, 0.25, 0.0448], ["O", "4c", 0.3094, 0.25, 0.4513], ["Cl", "4c", 0.2557, 0.25, 0.8623], ["Cl", "8d", 0.2294, 0.5555, 0.6327]], "relaxed_in": "r²SCAN+rVV10", "starting_structure": "a calculated one from the Materials Project"}, "ground_state": {"method": "r²SCAN+rVV10", "program": "dft", "energy_above_hull_meV_per_atom": 7, "magnetic_order": "none"}, "notes_on_the_results": {"notes": ["Without the coupling, neither edge is a threefold level that lies clear of the other bands, so no split-off energy is given.", "The remaining notes are on the crystal's structure and ground state.", "The crystal lies 7 meV per atom above another structure of this formula, one built by analogy with a form of NbOCl₃, in space group P-42_1m."]}, "run_times": {"this_property": ["r²SCAN single point, 2 runs (20 atoms): 11 s (24 k-points) and 18 s (84 k-points) on 4 vCPUs (AMD EPYC).", "r²SCAN single point with band energies (20 atoms, 24 k-points, bands at 55 k-points): 13 s on 16 vCPUs (AMD EPYC).", "r²SCAN single point with band energies, 2 runs (20 atoms, 24 k-points): 11 s (bands at 6 k-points) and 13 s (bands at 13 k-points) on 4 vCPUs (AMD EPYC).", "r²SCAN+SOC single point with band energies (20 atoms, 24 k-points, with a search for the band edges over many further k-points): 22 s on 16 vCPUs (AMD EPYC).", "Together these used 13 vCPU-minutes."]}}